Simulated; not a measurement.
{"formula": "Ca3CoIrO6", "space_group": "C2/c", "property": "Mössbauer parameters", "of": {"nucleus": "193Ir"}, "method": {"name": "r²SCAN", "program": "dft", "known_error": "These runs use the DFT code's usual PAW data, as the ground state did."}, "notes": ["The hyperfine field rests on the calculated magnetic order, leaves out its orbital and dipolar parts, which can be as large, and isn't given as a value. It has hardly been tested at this nucleus, and may be several times off.", "Spin–orbit coupling is left out, which can move the gradients at and beside Ir. In our tests it moved some heavy elements' by next to nothing, and Bi's in Bi₂Se₃ by over half.", "The gradients are those of the magnetic state, whose order, uneven filling of the orbitals or slight distortion can give a site a gradient or an asymmetry that the structure's symmetry forbids.", "The gradient at Ir depends on how its open d shell is filled, which spin–orbit coupling, left out here, can change. In our tests on four salts of Fe with nearly degenerate d orbitals, the splittings were mostly 1.6 to 3 times too large.", "The remaining notes are on the crystal's structure and ground state.", "The magnetic orders were compared without spin–orbit coupling, which is strong on Ir, and can change which is lowest.", "r²SCAN+U can choose the wrong magnetic order, or give one to a crystal that really has none.", "With a U, an order of the d orbitals can distort a crystal far more than it really does."], "caution": "The crystal's structure or ground state is in some doubt; see the notes after the results.", "values": {"sites": {"Ir": {"isomer_shift_mm_per_s": -0.74, "quadrupole_splitting_mm_per_s": 4.23, "Vzz_1e21_V_per_m2": 25.6, "asymmetry": 0.67, "Vzz_axis": "at 54° to its shortest bond (to O)", "contact_hyperfine_field_T": null}}}, "structure": {"cell": {"a": 9.066, "b": 9.193, "c": 6.356, "beta": 91.8}, "sites": [["Ca", "4e", 0, 0.1115, 0.25], ["Ca", "8f", 0.1822, 0.4302, 0.3834], ["Co", "4e", 0, 0.7429, 0.25], ["Ir", "4c", 0.25, 0.25, 0], ["O", "8f", 0.0539, 0.3524, 0.0366], ["O", "8f", 0.1231, 0.0822, 0.91], ["O", "8f", 0.2331, 0.3208, 0.7044]], "relaxed_in": "r²SCAN+U (U = 2.3 eV on Co)", "starting_structure": "a calculated one from the Materials Cloud three-dimensional crystals database, as copied in the data set Massive Atomic Diversity"}, "ground_state": {"method": "r²SCAN+U", "program": "dft", "energy_above_hull_meV_per_atom": 28, "magnetic_order": "antiferromagnetic", "kind_of_order_is_decided_in_this_method": false}, "notes_on_the_results": {"notes": ["The parameters are for atoms at rest. Velocities are for the γ ray of 73 keV. They are calculated without the U, on the structure and in the magnetic order that r²SCAN+U gave. The splitting has the sign of eQVzz, for the ground level's tabulated quadrupole moment Q of +751 mb (Stone, IAEA, INDC(NDS)-0833, 2021).", "At Ir the calculation gives a contact hyperfine field of size 40.1 T.", "By Löwdin's projections in the DFT code, Ir's d orbitals hold 7.11 electrons, and dxy + dx²−y² − (dxz + dyz)/2 − dz² is +0.45, with z along the axis of Vzz. These counts move charge from anions to cations, so they compare only between sites with like neighbours, and to about 0.03 electron. A positive imbalance makes Vzz more positive, but uneven p orbitals, which aren't counted, often outweigh it.", "The isomer shift is against Ir metal, from the density at the nucleus by a straight line that is fitted to the measured shifts of 7 sites. So few sites make the known error itself unsure, and five of them are complex ions, which we calculated in salts of our own choice.", "The remaining notes are on the crystal's structure and ground state.", "The crystal's relaxation began in space group R-3c with 22 atoms in the primitive cell, and didn't keep that symmetry.", "The magnetic order is undecided, since the lowest states are too close to rank with confidence.", "The gap depends on the order: in r²SCAN+U and on the same k-points, another state, with a net moment of 4.0 μB per formula unit, has a gap that is 0.07 eV narrower.", "The electrons with a U may settle in several states, and this is the lowest that a search found in this cell.", "The crystal has moments on Ir, which has no U, and in our tests on such compounds the gap in r²SCAN+U was typically a third of HSE06's.", "We don't give the band gap with spin–orbit coupling, which is in doubt."]}, "run_times": {"this_property": ["r²SCAN single point with electric field gradients (44 atoms, 72 k-points, spin-polarised): 3.6 min on 16 vCPUs (Intel Xeon).", "r²SCAN single point, 3 runs (44 atoms, spin-polarised): from 52 s (24 k-points) to 3.7 min (72 k-points) on 16 vCPUs (AMD EPYC), summing to 6.6 min.", "Together these used 2.7 vCPU-hours."]}}